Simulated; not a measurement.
{"formula": "LaSc3Ag4", "space_group": "P4/mmm", "property": "electric field gradients and quadrupole couplings", "method": {"name": "r²SCAN", "program": "dft", "known_error": "In our tests on 74 crystals, 83 quadrupole couplings of various elements lay typically 10% from the measured ones, and within 25% four times in five, though small ones can be far off."}, "notes": ["The gradients are for atoms at rest. Vzz is the tensor's principal value of largest size. A coupling is the size of eQVzz/h, for the isotope's tabulated quadrupole moment Q (Stone, IAEA, INDC(NDS)-0833, 2021). A site's number counts its element's sites in the structure's order."], "caution": "Some of these results are doubtful; see the notes after them.", "structure": {"cell": {"a": 4.957, "c": 7.13}, "sites": [["La", "1a", 0, 0, 0], ["Sc", "1b", 0, 0, 0.5], ["Sc", "1c", 0.5, 0.5, 0], ["Sc", "1d", 0.5, 0.5, 0.5], ["Ag", "4i", 0, 0.5, 0.2795]], "relaxed_in": "r²SCAN", "starting_structure": "a calculated one from the Alexandria database"}, "values": {"sites": {"La": {"Vzz_1e21_V_per_m2": -1.76, "asymmetry": 0.0, "isotope": "139La", "quadrupole_coupling_size_MHz": 8.76, "highest_NQR_line_MHz": 1.88}, "Sc1": {"Vzz_1e21_V_per_m2": 1.8, "asymmetry": 0.0, "Vzz_axis": "along c", "isotope": "45Sc", "quadrupole_coupling_size_MHz": 9.57, "highest_NQR_line_MHz": 2.05}, "Sc2": {"Vzz_1e21_V_per_m2": -2.11, "asymmetry": 0.0, "Vzz_axis": "along c", "isotope": "45Sc", "quadrupole_coupling_size_MHz": 11.2, "highest_NQR_line_MHz": 2.41}, "Sc3": {"Vzz_1e21_V_per_m2": 0.44, "asymmetry": 0.0, "Vzz_axis": "along c", "isotope": "45Sc", "quadrupole_coupling_size_MHz": 2.33, "highest_NQR_line_MHz": 0.499}, "Ag": {"Vzz_1e21_V_per_m2": 4.19, "asymmetry": 0.3}}}, "ground_state": {"method": "r²SCAN", "program": "dft", "energy_above_hull_meV_per_atom": 51, "magnetic_order": "none"}, "notes_on_the_results": {"notes": ["At Sc3, a coarser mesh of k-points changes the gradient by 7%.", "At La and Ag, a coarser mesh of k-points may change the gradient by up to a quarter, or by 0.04 × 10²¹ V/m² where it is small."]}, "run_times": {"this_property": ["r²SCAN single point with electric field gradients (8 atoms, 2,268 k-points): 18 s on 16 vCPUs (AMD EPYC).", "r²SCAN single point with electric field gradients (8 atoms, 1,134 k-points): 28 s on 4 vCPUs (AMD EPYC).", "Together these used 6.7 vCPU-minutes."]}}